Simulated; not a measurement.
{"formula": "Pd4Pt3Ga", "space_group": "C2/m", "property": "orbital make-up of the electronic states", "method": {"name": "r²SCAN, with Löwdin's projections of the states", "program": "our DFT code", "known_error": "In our tests on 61 crystals, our DFT code and VASP agreed within 0.05 eV on a centre and 1 point on a share nine times in ten, but another choice of orbitals often changes a share by 10 to 60% of itself, and typically moves a centre by 0.1 eV, or by 0.3 for an early metal's d and 0.7 for a metal's p."}, "notes": ["Our DFT code projects the states on free atoms' orbitals, made orthogonal by Löwdin's method, and our own script averages over energy, so counts and shares are approximate.", "A shell's centre is the mean energy of the middle 80% of its filled states, over all its element's atoms, and its marks are the means around their 10% and 90% points. Its count includes its share of the bonds, so a formally empty shell has one too.", "Energies are from the Fermi level, and states are counted down to −12 eV, or −17 for Ga 4s and Ga 4p. A shell may have gaps between its marks, so its centre is a mean and needn't be a level. Weight in a distant band can pull a mark far out, and the centre too.", "Densities of states are of both spins, and are converged to about 5%, except beside narrow peaks and in dips. Those at the Fermi level are averaged over about 0.1 eV, so beside a steep edge they take in its tail.", "The rest of the states lies in shells that aren't named, such as most elements' outer s, or in no orbital, as between the atoms. Most metals' empty p shells aren't projected on, so their neighbours' counts and shares take in part of that weight.", "These states are calculated without spin–orbit coupling, which would split Pt 5d."], "values": {"filled_shells": {"Pd 4d": {"electrons_per_atom": 9.3, "centre_eV": -2.81, "lower_mark_eV": -5.2, "upper_mark_eV": -0.6}, "Pt 5d": {"electrons_per_atom": 9.0, "centre_eV": -2.98, "lower_mark_eV": -5.3, "upper_mark_eV": -0.5}, "Ga 4s": {"electrons_per_atom": 1.1, "centre_eV": -7.26, "lower_mark_eV": -8.9, "upper_mark_eV": -2.4}, "Ga 4p": {"electrons_per_atom": 2.1, "centre_eV": -4.13, "lower_mark_eV": -6.5, "upper_mark_eV": -1.2}}, "states_at_the_fermi_level_per_eV_per_atom": 1.13, "mean_states_per_eV_per_atom_in_ranges_from_the_fermi_level": {"−1.5 to 0 eV": 1.4, "−0.3 to 0 eV": 1.72, "0 to 0.3 eV": 0.76, "0 to 1.5 eV": 0.41}, "shares_at_the_fermi_level_percent": {"Pd 4d": 50, "Pt 5d": 43, "Ga 4p": 2, "the rest": 5}, "states_at_the_fermi_level_per_eV_per_atom_of_its_element": {"Pd 4d": 1.12, "Pt 5d": 1.29, "Ga 4s": 0.039, "Ga 4p": 0.22}}, "structure": {"cell": {"a": 8.707, "b": 3.931, "c": 7.818, "beta": 116.9}, "sites": [["Pd", "4i", 0.2469, 0, 0.3759], ["Pd", "4i", 0.2486, 0, 0.87], ["Pt", "2a", 0, 0, 0], ["Pt", "4i", 0.4976, 0, 0.2556], ["Ga", "2c", 0, 0, 0.5]], "relaxed_in": "r²SCAN", "starting_structure": "a calculated one from the Alexandria database"}, "ground_state": {"method": "r²SCAN", "program": "our DFT code", "energy_above_hull_meV_per_atom": 35, "magnetic_order": "none"}, "notes_on_the_results": {"notes": ["Within 1.5 eV of the Fermi level the density of states, per eV and atom and averaged over about 0.1 eV, is highest (1.85) at −0.25 eV. Within 1.5 eV of the Fermi level it is lowest (0.27) at +1.45 eV."]}, "run_times": {"this_property": ["Our DFT code, r²SCAN single point with density of states (8 atoms, 10×10×10 k-mesh, 19×19×19 k-mesh for the density of states): 76 s on 16 vCPUs (AMD EPYC)."]}}